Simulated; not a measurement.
{"property": "segregation of a dopant, solute or vacancy to a planar fault", "host": "Hf", "host_structure": "hcp", "fault": "I2 stacking fault on (0 0 0 1)", "guest": "Be on a site of Hf", "series": ["Guests on sites of Hf at the I2 stacking fault on (0 0 0 1) in hcp Hf"], "definition": "A segregation energy is that of the cell with the guest at a site, less that with it at the reference, 11.4 Å from the fault's middle. A negative one means that the fault binds the guest.", "method": "r²SCAN, with plane waves and PAW, in a fixed periodic cell of 120 sites, in which the faults lie 25 Å apart and the guest 11.1 Å from its images. The learned potential PET-MAD, which knows no charge, relaxed 12 starts, with the guest or its neighbours pushed off each site. r²SCAN relaxed every atom, from each ideal site, keeping each start's symmetry. The plane waves faded out smoothly about a cutoff of 330 eV, with Gaussian smearing of 0.2 eV, and energies are taken to zero width. It was relaxed on 3×3×1 k-points, and its energy is on 6×6×2. The DFT code's search for lower electronic states ran on each final structure, on the coarser mesh, and included magnetic ones. PBEsol and RPBE repeated the main sites as single points on r²SCAN's structures, at 300 and 300 eV. The structures were scaled by 0.989 for PBEsol and 1.012 for RPBE, which brings the pure host to that functional's own volume. There is no spin–orbit coupling, and no vibration or temperature. Neighbours are listed out to 3.81 Å, or to 1.22 times the nearest one's distance if that is more.", "known_errors": "No segregation energy has been checked directly. The changes that they imply in an intrinsic fault's energy missed their check against four measured alloys of Cu and Ag, with 5 to 10% of solute: all fell, as measured, but the median error was 75% (8 mJ/m²), and the three of Cu fell too far. Wider or longer cells, or denser k-meshes, moved the energies of ten substitutional solutes in nonmagnetic elemental metals by 0.005 eV (5%) on average, and at most by 0.02. Larger cells weren't tried in compounds. A search with three times the starts and no symmetry changed one of 13 cases drawn at random, none of them an interstitial, by over 0.01 eV. That was Ni in TiN, by 0.06, which can leave its site in several directions. A metal's expansion is an estimate, corrected by the finer mesh's stress and a guessed stiffness, and can differ by 0.05 Å from its relaxed structure's.", "segregation_energy_on_the_site_nearest_the_fault's_middle_eV": {"r2SCAN": -0.105, "PBEsol": -0.128, "RPBE": -0.101}, "agreement": "The methods agree on the sign. They span 0.027, or 24% of their mean size.", "lowest_site_near_the_fault": {"height_ang": -3.83, "segregation_energy_eV": {"r2SCAN": -0.147, "PBEsol": -0.124, "RPBE": -0.116}}, "sites": [{"height_ang": -1.28, "segregation_energy_eV": {"r2SCAN": -0.105, "PBEsol": -0.128, "RPBE": -0.101}, "r2SCAN": {"without_the_guest": {"stacking": "cubic", "neighbours_ang": "3 Hf at 3.144, 3 Hf at 3.160, 6 Hf at 3.199"}, "neighbours_ang": "3 Hf at 3.079, 3 Hf at 3.101, 4 Hf at 3.159, 2 Hf at 3.163", "move_off_the_site_ang": 0.03, "segregation_on_the_coarser_mesh_eV": -0.073}}, {"height_ang": -3.83, "segregation_energy_eV": {"r2SCAN": -0.147, "PBEsol": -0.124, "RPBE": -0.116}, "r2SCAN": {"without_the_guest": {"stacking": "hexagonal", "neighbours_ang": "3 Hf at 3.137, 3 Hf at 3.144, 6 Hf at 3.199"}, "neighbours_ang": "3 Hf at 3.032, 3 Hf at 3.085, 6 Hf at 3.162", "move_off_the_site_ang": 0.04, "segregation_on_the_coarser_mesh_eV": -0.123}}, {"height_ang": -8.88, "segregation_energy_eV": {"r2SCAN": 0.014}, "r2SCAN": {"without_the_guest": {"stacking": "hexagonal", "neighbours_ang": "3 Hf at 3.123, 3 Hf at 3.130, 6 Hf at 3.199"}, "neighbours_ang": "3 Hf at 3.038, 3 Hf at 3.056, 4 Hf at 3.139, 2 Hf at 3.144", "move_off_the_site_ang": 0.0, "segregation_on_the_coarser_mesh_eV": 0.017}}, {"height_ang": -11.41, "role": "the reference", "stands_at_eV": 0.0, "r2SCAN": {"without_the_guest": {"stacking": "hexagonal", "neighbours_ang": "3 Hf at 3.125, 3 Hf at 3.130, 6 Hf at 3.199"}, "neighbours_ang": "5 Hf at 3.048, 1 Hf at 3.051, 4 Hf at 3.137, 2 Hf at 3.141", "move_off_the_site_ang": 0.0}}], "change_in_the_fault's_energy_for_each_percent_of_those_sites_mJ_per_m2": {"about": "It's an estimate for dilute guests spread at random, with no segregation. One part sums the energies on the 4 atomic planes of Hf nearest the fault, and is uncertain by about 1.0, from the reference alone. The other is from the fault's own stress, as each per cent changes the lattice by −0.172%, taken as alike along all axes.", "r2SCAN": -10.9, "its_parts": {"from_the_sites": -9.1, "from_the_lattice": -1.8}}, "relaxation_volume_at_the_reference_from_the_cell's_pressure_r2SCAN_ang3": -11.6, "clean_fault_r2SCAN": {"energy_mJ_per_m2": 346, "expansion_along_the_normal_ang": 0.1, "volume_for_each_site_ang3": 22.45}, "perfect_crystal_r2SCAN": {"space_group": "P6_3/mmc (194)", "unstrained_cell_to_which_the_indices_refer": {"a_ang": 3.198, "b_ang": 3.198, "c_ang": 5.047, "alpha": 90.0, "beta": 90.0, "gamma": 120.0}, "bulk_modulus_at_fixed_shape_and_sites_GPa": 110}, "structures_r2SCAN": {"about": "The atoms are those nearest the guest, in Å from it, with z along the fault's normal.", "cell_ang": [[9.596, -5.54, 0.0], [0.0, 11.08, 0.0], [-1.599, -0.923, 25.337]], "at_a_height_of_-1.28_ang": ["Be 0.000 0.000 0.000", "Hf 0.000 -1.818 2.484", "Hf -1.574 0.909 2.484", "Hf 1.576 0.910 2.485", "Hf 1.552 -0.896 -2.531", "Hf 0.000 1.792 -2.531", "Hf -1.553 -0.897 -2.531", "Hf 1.581 2.733 -0.038", "Hf 3.157 0.003 -0.038", "Hf -1.576 -2.738 -0.039", "Hf -3.160 0.004 -0.039", "Hf 1.575 -2.742 -0.039", "Hf -1.587 2.735 -0.039", "Hf -3.232 -1.866 2.551", "Hf 3.232 -1.866 2.550", "Hf 0.001 3.732 2.550", "Hf 0.000 -3.724 -2.591", "Hf -3.225 1.862 -2.591", "Hf 3.226 1.863 -2.591", "Hf -0.001 -0.001 -5.044", "Hf -1.593 -0.920 5.042", "Hf 1.591 -0.920 5.042", "Hf -0.001 1.838 5.042", "Hf -1.604 -4.590 2.518", "Hf -4.777 0.906 2.518", "Hf 1.605 -4.591 2.518", "Hf -3.173 3.686 2.518", "Hf 3.190 -3.680 -2.559", "Hf 4.782 -0.923 -2.559", "Hf -1.592 4.603 -2.559"], "at_the_reference": ["Be 0.000 0.000 0.000", "Hf 1.552 -0.898 -2.462", "Hf -0.002 1.793 -2.462", "Hf -1.555 -0.898 -2.461", "Hf 1.554 -0.899 2.466", "Hf -0.002 1.795 2.466", "Hf -1.557 -0.899 2.466", "Hf 1.595 2.699 -0.003", "Hf 3.135 0.032 -0.003", "Hf 1.537 -2.737 -0.003", "Hf -1.602 2.700 -0.003", "Hf -1.542 -2.737 -0.003", "Hf -3.141 0.033 -0.003", "Hf 3.218 1.858 -2.527", "Hf 3.218 1.858 2.530", "Hf -0.001 -3.718 -2.527", "Hf -3.221 1.858 -2.527", "Hf -0.001 -3.718 2.529", "Hf -3.221 1.858 2.529", "Hf -0.003 -0.002 4.978", "Hf -0.003 -0.002 -4.986", "Hf 4.771 -0.910 -2.505", "Hf 1.597 4.587 -2.505", "Hf 3.172 -3.680 -2.506", "Hf -1.600 4.587 -2.506", "Hf 3.173 -3.680 2.509", "Hf -1.600 4.588 2.509", "Hf -4.775 -0.911 2.509", "Hf -3.176 -3.680 2.509", "Hf -0.003 5.520 -0.004"]}, "run_times": ["r²SCAN relaxation of the perfect crystal, in the DFT code (2 atoms): 20 s on 8 vCPUs (AMD EPYC).", "r²SCAN relaxation of a fault, with single points of it and of the perfect crystal, in the DFT code (10 atoms): 717 s on 16 vCPUs (Intel Xeon).", "a search of a guest's sites and forms on the learned potential PET-MAD (120 atoms): 25 s on 16 vCPUs (Intel Xeon).", "r²SCAN runs of the wide cell without a guest, in the DFT code, 2 runs (120 atoms): 530 to 1,050 s each on 16 vCPUs (Intel Xeon, Intel Xeon Platinum 8259CL).", "r²SCAN relaxation and single point of a guest at one site, in the DFT code, 4 runs (120 atoms): 2,843 to 4,695 s each on 16 vCPUs (AMD EPYC, AMD EPYC 9755, Intel Xeon).", "PBEsol search for the perfect crystal's volume, in the DFT code (2 atoms): 12 s on 8 vCPUs (Intel Xeon).", "PBEsol single points on r²SCAN's structures, in the DFT code, 3 runs (120 atoms): 1,061 to 1,347 s each on 16 vCPUs (AMD EPYC 9755, Intel Xeon 6975P-C).", "RPBE search for the perfect crystal's volume, in the DFT code (2 atoms): 15 s on 8 vCPUs (Intel Xeon).", "RPBE single points on r²SCAN's structures, in the DFT code, 3 runs (120 atoms): 1,017 to 1,705 s each on 16 vCPUs (AMD EPYC 9755, Intel Xeon 6975P-C)."]}